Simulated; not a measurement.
{"formula": "Cs2LiRuH6", "space_group": "P-3m1", "property": "relaxed structure and formation energy", "method": {"name": "r²SCAN", "program": "dft", "known_error": "On compounds other than oxides and halides in our tests, it missed measured formation enthalpies by 0.06 eV per atom and volumes by 1.6% on average. Its competing phases and elements may have used any of our builds. Put on one zero, their energies agreed within 0.13 meV per atom in nine of ten, but about one magnetic run in fifty ended in another state."}, "notes": ["A learned potential took the relaxation's first steps, and DFT finished it. No distortion of lower symmetry was looked for, except any that an order of spins or orbitals brings, so the crystal may be unstable against one.", "The hull is built from a list of measured and predicted phases of these elements, in the same method. Most of those were relaxed by a learned potential and then loosely by DFT, which in a few left the potential's cell as it was.", "In our tests the cohesive energies of 22 transition metals missed by 0.4 eV per atom on average, and a compound carries its elements' errors in proportion.", "The formation energy leaves out zero-point energy, which matters with so much hydrogen.", "The formation energy is relative to bcc Cs, bcc Li, hcp Ru and H₂ molecules.", "Our list of phases has no other structure of this formula, so none was compared.", "The calculation leaves out spin–orbit coupling, which is strong on Ru, and can change or remove the moments, and with them the order and any gap.", "r²SCAN can choose the wrong magnetic order, or give one to a crystal that really has none."], "caution": "Some of these results are doubtful; see the notes after them.", "structure": {"cell": {"a": 6.294, "c": 5.017}, "sites": [["Cs", "2d", "1/3", "2/3", 0.2378], ["Li", "1a", 0, 0, 0], ["Ru", "1b", 0, 0, 0.5], ["H", "6i", 0.1264, 0.8736, 0.7071]], "relaxed_in": "r²SCAN", "before_relaxation": {"source": "a calculated one, made by putting other elements into a structure from the Materials Project or the Crystallography Open Database and relaxing it with the learned potential PET-OMat", "space_group": "P-3m1", "cell": {"a": 6.386, "c": 4.968}, "sites": [["Cs", "2d", "1/3", "2/3", 0.2222], ["Li", "1a", 0, 0, 0], ["Ru", "1b", 0, 0, 0.5], ["H", "6i", 0.1243, 0.8757, 0.7098]]}}, "values": {"formation_energy_eV_per_atom": -0.305, "energy_above_hull_meV_per_atom": 52, "cohesive_energy_eV_per_atom": 2.63, "band_gap_eV": 0.85, "gap_is_direct": false, "least_direct_gap_eV": 0.93, "density_g_per_cm3": 3.66, "volume_Å3_per_atom": 17.21, "magnetic_order": "ferromagnetic", "kind_of_order_is_decided_in_this_method": false, "net_moment_μB_per_formula_unit": 1.0, "dimensions_of_bonding": 3, "is_polar": false, "nearest_neighbours_Å": {"Ru–H": 1.73, "Li–H": 2.01, "Cs–H": 3.19}, "neighbours": {"Cs": "12 H (6 at 3.19, 3 at 3.26 and 3 at 3.49 Å) [distorted CsH₁₂ anticuboctahedron]", "Li": "6 H at 2.01 Å", "Ru": "6 H at 1.73 Å [RuH₆ octahedron]", "H": "1 Ru at 1.73 Å, 1 Li at 2.01 Å and 4 Cs (2 at 3.19, 1 at 3.26 and 1 at 3.49 Å)"}, "shortest_distances_of_other_pairs_Å": {"Li–Ru": 2.51, "Cs–Li": 3.82, "Cs–Ru": 3.86}, "lowest_mixture_of_other_formulas": [{"formula": "Cs3RuH7", "space_group": "Fmm2", "share_of_atoms": 0.688, "formation_energy_eV_per_atom": -0.313, "structure_is_from": "Alexandria"}, {"formula": "Li4RuH6", "space_group": "R-3c", "share_of_atoms": 0.275, "formation_energy_eV_per_atom": -0.491, "structure_is_from": "the Materials Project"}, {"formula": "CsH", "space_group": "Fm-3m", "share_of_atoms": 0.025, "formation_energy_eV_per_atom": -0.26, "structure_is_from": "the Materials Project"}, {"formula": "Ru", "share_of_atoms": 0.013}], "energy_above_that_mixture_meV_per_atom": 52}, "notes_on_the_results": {"notes": ["Through its 6 H, Li shares faces with 2 Ru. Through its 6 H, Ru shares faces with 2 Li. That count leaves out Cs.", "The magnetic order is undecided, since the lowest states are too close to rank with confidence.", "The gap depends on the order: in r²SCAN and on the same k-points, another state, with opposed spins and no net moment, has a gap that is 0.15 eV wider.", "A distortion to a lower symmetry strains the crystal by up to 0.8% and shifts atoms by up to 0.04 Å, which is averaged out in the structure that is given.", "The band gap is indirect, from Γ to L. Both edges of the gap belong to the minority spin. The least direct gap within one spin lies at M.", "Without a U, the gap in r²SCAN of a compound with moments on an open d shell can be several times too narrow."]}, "run_times": {"relaxation_and_ground_state": ["The learned potential PET-MAD, first guess at the structure, which DFT may not use (10 atoms): 14 s on 4 vCPUs (Intel Xeon).", "r²SCAN single point, 2 runs (10 atoms, spin-polarised): 14 s (80 k-points) and 30 s (384 k-points, light settings) on 4 vCPUs (Intel Xeon).", "r²SCAN single point, 2 runs (spin-polarised): 5 s (20 atoms, 192 k-points, light settings) and 19 s (10 atoms, 640 k-points) on 16 vCPUs.", "r²SCAN relaxation (10 atoms, 243 k-points, spin-polarised, 6 steps): 29 s on 16 vCPUs (Intel Xeon).", "r²SCAN single point (10 atoms, 384 k-points, light settings): 9 s on 4 vCPUs (Intel Xeon).", "r²SCAN single point, 6 runs (spin-polarised): from 11 s (20 atoms, 192 k-points, light settings) to 22 s (20 atoms, 135 k-points) on 16 vCPUs (Intel Xeon), summing to 1.7 min.", "r²SCAN relaxation (20 atoms, 60 k-points, spin-polarised, 5 steps): 18 s on 16 vCPUs (Intel Xeon).", "r²SCAN single point with band energies, 2 runs (10 atoms, 240 k-points, spin-polarised): 7 s (bands at 15 k-points) and 14 s (bands at 205 k-points) on 16 vCPUs (Intel Xeon).", "Together these used 56 vCPU-minutes."]}}